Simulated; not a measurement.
{"formula": "Gd2ReO5", "space_group": "I4/m", "property": "refractive index and optical absorption", "method": {"name": "r²SCAN by independent particles, moved to HSE06's gap, without excitons, local fields, phonons or spin–orbit coupling", "program": "dft", "known_error": "We have no test on magnets, and in our tests on 54 other crystals with direct gaps over 1.2 eV, it missed the refractive index measured below the gap by 3% on average."}, "notes": ["In a magnet one shift for all transitions is crude, and those within an ion's own shell, which colour many such crystals, are missing. If p, d or f levels of Re form a band edge, spin–orbit coupling mixes them, which can brighten a weak or forbidden transition, though not one that parity forbids, and can shrink the spread between polarisations. r²SCAN misplaces the f levels of Gd, so the transitions from or to them are unreliable.", "The onsets share the error of HSE06's gap. In our tests on 25 oxides of early transition metals to which it gave 2 to 4 eV, HSE06 missed the measured gap, mostly an edge of absorption, by 0.4 eV on average, and was usually too wide.", "Coordinates of k are in the reciprocal axes of the conventional cell.", "The remaining notes are on the crystal's structure and ground state.", "The gap in r²SCAN is typically 20 to 30% too narrow, by our tests.", "With spin–orbit coupling a gap in r²SCAN is usually too narrow, so it needn't be nearer the real one than the gap without.", "r²SCAN can choose the wrong magnetic order, or give one to a crystal that really has none."], "caution": "Some of these results are doubtful; see the notes after them.", "values": {"refractive_index_at_long_wavelengths": 2.36, "electronic_permittivity": 5.55, "refractive_index_at_589_nm": 2.56, "refractive_index_at_589_nm_by_polarisation": {"across c": 2.5, "along c": 2.67}, "birefringence_at_long_wavelengths": 0.19, "birefringence_at_589_nm": 0.163, "abbe_number": null, "onset_of_direct_absorption_at_1_per_μm_eV": 2.13, "onset_above_band_gap_eV": 0.08, "onset_of_direct_absorption_at_10_per_μm_eV": 3.76, "direct_absorption_at_589_nm_per_μm": 0.4, "efficiency_of_an_ideal_solar_cell_0.5_μm_thick_by_direct_absorption_percent": 16.7}, "structure": {"cell": {"a": 8.666, "c": 5.78}, "sites": [["Gd", "8h", 0.1035, 0.3209, 0], ["Re", "4e", 0, 0, 0.308], ["O", "4d", 0, 0.5, 0.25], ["O", "16i", 0.0979, 0.8071, 0.2406]], "relaxed_in": "r²SCAN", "starting_structure": "a guess, made by putting other elements into another crystal's structure, and relaxing or resizing it with learned potentials"}, "ground_state": {"method": "r²SCAN", "program": "dft", "energy_above_hull_meV_per_atom": 7, "magnetic_order": "antiferromagnetic"}, "notes_on_the_results": {"notes": ["Every transition is moved up by 0.73 eV, which makes the least direct gap 2.08 eV, as in HSE06. The band gap in HSE06 is 2.06 eV, and without phonons nothing is absorbed between the two.", "The transition across r²SCAN's least direct gap, at a point near k = (0.47, 0.47, 0.48), is weak: its Kane energy 2|p|²/m is 0.02 eV, as a mean over polarisations (0.03 across c and 0.00 along c). That is summed over the 2 transitions within about 0.03 eV of the lowest. The first transition at that point whose mean Kane energy is 1 eV or more lies 1.71 eV higher.", "Some polarisation reaches 1 per μm at 2.12 eV, and at 2.22 eV all of them do, a spread of 0.09 eV. By axis, it is first reached at 2.12 eV across c and 2.22 eV along c.", "Up to 9 eV, the mean ε₂, smoothed by 0.1 eV, has peaks of 0.48 at 2.4 eV, 7.2 at 3.9 eV and 5.3 at 5.9 eV.", "Light of 589 nm lies above the direct gap, so the index there is the real part of a complex one, which we haven't tested and which can change fast with the wavelength. The mean index rises by 0.0520 from 656 to 486 nm, for an Abbe number of 30.1, which doesn't count, since the crystal absorbs at or near those wavelengths.", "Sunlight (AM1.5G) offers 13.3 mA/cm² above the band gap of 2.06 eV, of which a film 500 nm thick on a mirror, with no reflection at its front, absorbs 10.3. With only the radiative loss of a perfect absorber with that gap, a film's efficiency would be 16.7%.", "Spin–orbit coupling, which is left out, narrows the band gap by an estimated 0.15 eV, and may move the onsets by as much. The absorption at 589 nm could then be much stronger.", "The remaining notes are on the crystal's structure and ground state.", "The crystal lies 7 meV per atom above another structure of this formula, a measured one (COD 1521237) in space group P4/n."]}, "run_times": {"this_property": ["HSE06 single point with band energies (16 atoms, 45 k-points, bands at 10 k-points, spin-polarised): 92 s on 16 vCPUs (Intel Xeon).", "r²SCAN single point with independent-particle optics (16 atoms, 180 k-points, 90-point k-mesh for the optics, 187 bands, k·p interpolation between the k-points, spin-polarised): 2.8 min on 16 vCPUs (Intel Xeon).", "r²SCAN single point with independent-particle optics (16 atoms, 180 k-points, 1 k-point for the optics, 79 empty bands, spin-polarised): 39 s on 16 vCPUs (AMD EPYC).", "Together these used 80 vCPU-minutes."]}}